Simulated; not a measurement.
{"formula": "Ba2GeSb4S10", "space_group": "P4_2/mbc", "property": "point defect", "of": {"defect": "K on Ba's site"}, "method": {"name": "HSE06 supercell at one k-point, with the atoms held where r²SCAN+rVV10 left them after a search in PBEsol, and corrected for its size", "program": "VASP 6.6.1, with our DFT code for the band gap and the permittivities, and pydefect 0.10.1 for the correction"}, "notes": ["Charges from +1 to −1 were calculated, in a supercell of 68 atoms whose images lie 11.4 Å apart. There, at one mean-value k-point, away from Γ, VASP relaxed ten defect structures with PBEsol, and then, with r²SCAN+rVV10, the best at each charge that the defect held. A relaxation stops, often at its first step in the second functional, once it is predicted to gain under 4 meV more in the first or 8 meV in the second, and that gain is counted. One that runs out of steps may have up to 50 meV left. The size correction (after Kumagai and Oba) uses a static permittivity of 18 to 26 by axis.", "This K has no valence electron left to give once the defect's charge is −1, so at +1 the further holes are on the host's atoms. Only the nearest neighbours are listed, so longer bonds may be left out.", "The remaining notes are on the crystal's structure and ground state.", "The gap in r²SCAN+rVV10 is typically 20 to 30% too narrow, by our tests."], "structure": {"cell": {"a": 11.393, "c": 13.569}, "sites": [["Ba", "8g", 0.2334, 0.7334, 0.25], ["Ge", "4b", 0, 0, 0.25], ["Sb", "8h", 0.039, 0.845, 0], ["Sb", "8h", 0.1309, 0.4126, 0], ["S", "8h", 0.2306, 0.7437, 0], ["S", "16i", 0.0192, 0.1531, 0.3492], ["S", "16i", 0.021, 0.3185, 0.1335]], "relaxed_in": "r²SCAN+rVV10", "starting_structure": "a measured one from the Crystallography Open Database"}, "values": {"host_band_gap_eV": 1.85, "stable_charges": [1, -1], "transition_levels": [{"charges": "+1/-1", "above_valence_band_eV": 0.3, "below_conduction_band_eV": 1.55}]}, "ground_state": {"method": "r²SCAN+rVV10", "program": "our DFT code", "energy_above_hull_meV_per_atom": 0, "magnetic_order": "none"}, "notes_on_the_results": {"notes": ["VASP then ran HSE06 on two of the defect's structures and on the perfect cell, with the atoms held. Those are the states that were stable in r²SCAN or might become so, and the hybrid hasn't tested any other charge. The valence-band top is the perfect cell's highest level, moved by r²SCAN's step from its k-point to the true top, and the gap of 1.9 eV is HSE06's by our DFT code. These values leave out spin–orbit coupling, which hardly changes the ground state's gap.", "As the Fermi level rises through the gap, the defect's charge goes from +1 to −1. (+1/−1) lies 0.30 eV above the valence-band top and 1.55 eV below the conduction-band bottom. It takes more than one electron at once (negative U), and there the charge 0 lies 0.28 eV higher by a hydrogen-like estimate.", "Counting from the valence-band top, the study from r²SCAN+rVV10's energies, in the same gap, has (+1/−1) at 0.22 eV.", "At a charge of −1, it has 10 S at 3.30 to 3.50 Å, where Ba had 10 S at 3.26 to 3.43 Å. At a charge of +1, it has 9 S at 3.11 to 3.67 Å, where Ba had 10 S at 3.26 to 3.43 Å (of which 1 S is now 3.84 Å away), and lies 0.4 Å off the site, and one S atom has moved 1.2 Å off its site, and two S have formed a bond of 2.08 Å."], "on_the_method": {"known_error": "Only two deep acceptors' levels were checked, which were 0.06 and 0.13 eV deeper than measured."}}, "run_times": {"this_property": ["Our DFT code, r²SCAN single point, 2 runs (68 atoms): 13 s (8 k-points) and 27 s (36 k-points) on 16 vCPUs (AMD EPYC).", "Our DFT code, r²SCAN single point with band energies, 3 runs (68 atoms): from 19 s (8 k-points, bands at 3 k-points) to 44 s (8 k-points, bands at 21 k-points) on 16 vCPUs (AMD EPYC), summing to 94 s.", "Our DFT code, HSE06 single point (68 atoms, 2 k-points): 6.5 min on 32 vCPUs (AMD EPYC).", "Our DFT code, r²SCAN DFPT Γ-point phonons, permittivity and Born charges with their ground state (68 atoms, 3×3×3 k-mesh, further k-points of its own for the field's response): 12 min on 16 vCPUs (AMD EPYC).", "pydefect, finite-size charge corrections, 14 runs: 2 to 5 s each on 4 vCPUs, summing to 37 s.", "Its runs, timed or not, include those on the perfect crystal, and the semilocal search for the defect's structures."]}}